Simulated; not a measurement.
{"formula": "Zr2Te", "space_group": "Pnma", "property": "phonon spectrum", "method": {"name": "harmonic phonons by finite displacements in r²SCAN", "program": "The DFT code for the forces and phonopy 4.13 for the interpolation, with our own scripts for the force constants and sums", "known_error": "In our tests on crystals that r²SCAN makes metals without moments, the entropy at 298 K was typically 2% from the measured one and at worst 13% too low (13 crystals), the highest optical frequency at Γ, without any longitudinal shift, typically 4% and at worst 14% (14), and the zone's boundary wasn't tested."}, "notes": ["The force constants are from frozen waves at 8 distinct wavevectors, on a superlattice that is at least 7 Å across. The softest waves were calculated again with more k-points.", "The electrons are smeared by 0.15 eV, which weakens any anomaly that comes from the Fermi surface.", "On a superlattice under 10 Å across the displacements may be off by 5% or more, since it has few of the long waves on which they rest.", "The sums over the modes are given whether or not the crystal survives to each temperature, and leave out anharmonicity, thermal expansion and the electrons' part.", "The k-points can move a metal's low modes far: in our tests a denser mesh raised one by half in one metal, and made a large imaginary one real in another.", "An instability that the Fermi surface causes between the calculated wavevectors could be missed, as could a weak one to a uniform strain.", "The Debye temperature is that of a Debye spectrum with the same mean frequency, and can lie far from the usual one, which rests on the sound waves.", "The dispersion's lines are in the reciprocal axes of the conventional cell, and run from Γ up to the wave that doubles the primitive cell. A point with * is interpolated, which is least sure for the lowest branches, and can make a real mode imaginary. On a superlattice under 10 Å across, a low mode with * can be off by half or more, as one was in our test of HfVGe. Only the lowest and the highest modes are listed, and … stands for the rest.", "Wavevectors q are in the reciprocal axes of the conventional cell.", "The values leave out spin–orbit coupling."], "values": {"has_imaginary_modes": false, "highest_frequency_cm-1": 233, "optical_frequencies_at_gamma_cm-1": [41, 45, 49, 52, 65, 66, 66, 75, 76, 77, 78, 80, 83, 83, 84, 87, 87, 87, 89, 92, 93, 95, 98, 99, 100, 100, 104, 110, 114, 116, 120, 120, 122, 123, 125, 127, 129, 130, 130, 133, 136, 140, 142, 142, 143, 145, 145, 146, 147, 149, 150, 151, 152, 154, 155, 155, 160, 161, 163, 164, 165, 166, 166, 168, 168, 168, 170, 170, 173, 175, 176, 177, 179, 180, 180, 181, 181, 183, 184, 185, 187, 188, 189, 190, 192, 192, 192, 194, 194, 204, 204, 205, 207, 211, 212, 214, 214, 216, 217, 217, 223, 224, 226, 229, 230], "frequencies_at_zone_boundary_cm-1": {"q = (1/2, 0, 0)": [22, 22, 26, 26, 39, 39, 60, 60, 68, 68, 73, 73, 77, 77, 80, 80, 80, 80, 87, 87, 89, 89, 97, 97, 97, 97, 100, 100, 106, 106, 109, 109, 117, 117, 120, 120, 123, 123, 127, 127, 132, 132, 134, 134, 138, 138, 139, 139, 145, 145, 150, 150, 151, 151, 152, 152, 152, 152, 157, 157, 163, 163, 165, 165, 166, 166, 168, 168, 170, 170, 171, 171, 173, 173, 178, 178, 180, 180, 181, 181, 183, 183, 186, 186, 187, 187, 191, 191, 192, 192, 194, 194, 204, 204, 206, 206, 212, 212, 214, 214, 216, 216, 220, 220, 225, 225, 229, 229], "q = (0, 0, 1/2)": [40, 40, 45, 45, 53, 53, 58, 58, 63, 63, 68, 68, 69, 69, 75, 75, 84, 84, 90, 90, 93, 93, 95, 95, 96, 96, 101, 101, 103, 103, 107, 107, 113, 113, 118, 118, 121, 121, 123, 123, 131, 131, 137, 137, 140, 140, 140, 140, 145, 145, 147, 147, 150, 150, 152, 152, 158, 158, 160, 160, 162, 162, 163, 163, 165, 165, 167, 167, 169, 169, 173, 173, 174, 174, 177, 177, 181, 181, 181, 181, 183, 183, 184, 184, 187, 187, 191, 191, 191, 191, 197, 197, 202, 202, 210, 210, 212, 212, 213, 213, 214, 214, 221, 221, 225, 225, 230, 230], "q = (1/2, 0, 1/2)": [43, 43, 46, 46, 49, 49, 53, 53, 62, 62, 72, 72, 78, 78, 80, 80, 82, 82, 82, 82, 88, 88, 92, 92, 96, 96, 99, 99, 106, 106, 115, 115, 116, 116, 116, 116, 121, 121, 123, 123, 131, 131, 136, 136, 140, 140, 142, 142, 143, 143, 146, 146, 148, 148, 154, 154, 155, 155, 161, 161, 161, 161, 163, 163, 165, 165, 167, 167, 171, 171, 173, 173, 175, 175, 175, 175, 178, 178, 180, 180, 185, 185, 185, 185, 188, 188, 189, 189, 192, 192, 197, 197, 201, 201, 211, 211, 212, 212, 213, 213, 214, 214, 219, 219, 228, 228, 228, 228], "q = (0, 1/2, 0)": [79, 79, 82, 82, 85, 85, 87, 87, 90, 90, 93, 93, 95, 95, 98, 98, 101, 101, 102, 102, 105, 105, 106, 106, 113, 113, 113, 113, 118, 118, 120, 120, 121, 121, 122, 122, 125, 125, 128, 128, 132, 132, 136, 136, 136, 136, 139, 139, 146, 146, 147, 147, 151, 151, 152, 152, 155, 155, 157, 157, 158, 158, 159, 159, 162, 162, 166, 166, 168, 168, 170, 170, 175, 175, 176, 176, 180, 180, 180, 180, 186, 186, 188, 188, 190, 190, 192, 192, 196, 196, 197, 197, 202, 202, 202, 202, 206, 206, 207, 207, 219, 219, 220, 220, 231, 231, 232, 232], "q = (0, 1/2, 1/2)": [79, 79, 83, 83, 88, 88, 88, 88, 92, 92, 94, 94, 96, 96, 96, 96, 100, 100, 102, 102, 104, 104, 107, 107, 108, 108, 111, 111, 112, 112, 115, 115, 119, 119, 120, 120, 129, 129, 134, 134, 138, 138, 140, 140, 140, 140, 141, 141, 144, 144, 144, 144, 151, 151, 152, 152, 154, 154, 155, 155, 158, 158, 158, 158, 162, 162, 164, 164, 166, 166, 171, 171, 175, 175, 176, 176, 176, 176, 179, 179, 186, 186, 188, 188, 194, 194, 196, 196, 198, 198, 200, 200, 203, 203, 203, 203, 209, 209, 211, 211, 213, 213, 214, 214, 233, 233, 233, 233], "q = (1/2, 1/2, 0)": [80, 80, 80, 80, 86, 86, 86, 86, 93, 93, 93, 93, 94, 94, 94, 94, 103, 103, 103, 103, 106, 106, 106, 106, 111, 111, 111, 111, 120, 120, 120, 120, 122, 122, 122, 122, 126, 126, 126, 126, 133, 133, 133, 133, 138, 138, 138, 138, 146, 146, 146, 146, 152, 152, 152, 152, 155, 155, 155, 155, 160, 160, 160, 160, 163, 163, 163, 163, 170, 170, 170, 170, 174, 174, 174, 174, 180, 180, 180, 180, 187, 187, 187, 187, 191, 191, 191, 191, 197, 197, 197, 197, 202, 202, 202, 202, 206, 206, 206, 206, 219, 219, 219, 219, 231, 231, 231, 231], "q = (1/2, 1/2, 1/2)": [81, 81, 81, 81, 88, 88, 88, 88, 93, 93, 93, 93, 96, 96, 96, 96, 100, 100, 100, 100, 107, 107, 107, 107, 110, 110, 110, 110, 113, 113, 113, 113, 119, 119, 119, 119, 132, 132, 132, 132, 138, 138, 138, 138, 141, 141, 141, 141, 144, 144, 144, 144, 151, 151, 151, 151, 155, 155, 155, 155, 159, 159, 159, 159, 161, 161, 161, 161, 170, 170, 170, 170, 174, 174, 174, 174, 178, 178, 178, 178, 187, 187, 187, 187, 195, 195, 195, 195, 199, 199, 199, 199, 203, 203, 203, 203, 210, 210, 210, 210, 214, 214, 214, 214, 233, 233, 233, 233]}, "dispersion_cm-1": {"(ζ, 0, 0)": {"ζ = 0": [0, 0, 0, 41, 45, 49, 52, 65, 66, 66, 75, 76, 77, 78, 80, 83, 83, "…", 223, 224, 226, 229, 230], "ζ = 1/4*": [11, 13, 20, 33, 38, 52, 57, 62, 65, 66, 70, 77, 77, 78, 79, "…", 222, 224, 225, 229, 229], "ζ = 1/2": [22, 22, 26, 26, 39, 39, 60, 60, 68, 68, 73, 73, 77, 77, 80, 80, 81, 81, 87, 87, 89, 89, 97, 97, 97, 97, 101, 101, 107, 107, "…", 214, 214, 216, 216, 220, 220, 225, 225, 229, 229]}, "(0, ζ, 0)": {"ζ = 0": [0, 0, 0, 41, 45, 49, 52, 65, 66, 66, 75, 76, 77, 78, 80, 83, 83, "…", 223, 224, 226, 229, 230], "ζ = 1/4*": [61, 61, 62, 69, 73, 74, 76, 80, 81, 81, 84, 85, 85, 87, 89, "…", 224, 224, 227, 229, 230], "ζ = 1/2": [79, 79, 82, 82, 85, 85, 87, 87, 90, 90, 93, 93, 95, 95, 98, 98, 101, 101, 102, 102, 105, 105, 106, 106, 113, 113, 113, 113, 118, 118, "…", 207, 207, 219, 219, 220, 220, 231, 231, 232, 232]}, "(0, 0, ζ)": {"ζ = 0": [0, 0, 0, 41, 45, 49, 52, 65, 66, 66, 75, 76, 77, 78, 80, 83, 83, "…", 223, 224, 226, 229, 230], "ζ = 1/4*": [20, 23, 37, 45, 47, 53, 56, 57, 65, 66, 68, 72, 72, 77, 79, "…", 223, 224, 227, 227, 230], "ζ = 1/2": [40, 40, 45, 45, 53, 53, 58, 58, 63, 63, 68, 68, 69, 69, 75, 75, 84, 84, 90, 90, 93, 93, 95, 95, 96, 96, 101, 101, 103, 103, "…", 213, 213, 214, 214, 221, 221, 225, 225, 230, 230]}}, "density_of_states": {"bin_width_cm-1": 20, "percent_of_modes": [0, 1, 2, 6, 12, 11, 10, 15, 16, 13, 10, 5]}, "mean_frequency_cm-1": 147, "mean_frequency_by_element_cm-1": {"Zr": 150, "Te": 140}, "debye_temperature_of_the_mean_frequency_K": 282, "widest_gap_cm-1": 0, "zero_point_energy_meV_per_atom": 27.3, "vibrational_free_energy_meV_per_atom": {"50 K": 27, "100 K": 23, "200 K": 2, "298 K": -29, "600 K": -170, "1000 K": -417}, "vibrational_entropy_J_per_K_mol_atoms": {"50 K": 3.4, "100 K": 12.2, "200 K": 26.3, "298 K": 35.6, "600 K": 52.6, "1000 K": 65.3}, "isochoric_heat_capacity_J_per_K_mol_atoms": {"50 K": 7.9, "100 K": 17.3, "200 K": 22.6, "298 K": 23.8, "600 K": 24.7, "1000 K": 24.8}, "isochoric_specific_heat_at_298_K_J_per_g_K": 0.231, "mean_on_site_force_constant_N_per_m": {"Zr": 132, "Te": 168}, "rms_displacement_along_one_axis_at_298_K_Å": {"Zr": 0.075, "Te": 0.071}, "rms_displacement_along_one_axis_at_0_K_Å": {"Zr": 0.037, "Te": 0.033}, "rms_displacement_by_axis_at_298_K_Å": {"Zr": {"a": 0.075, "b": 0.076, "c": 0.073}, "Te": {"a": 0.071, "b": 0.07, "c": 0.073}}}, "structure": {"cell": {"a": 20.027, "b": 3.863, "c": 10.722}, "sites": [["Zr", "4c", 0.0154, 0.25, 0.1089], ["Zr", "4c", 0.1043, 0.25, 0.8533], ["Zr", "4c", 0.1586, 0.25, 0.5425], ["Zr", "4c", 0.276, 0.25, 0.2487], ["Zr", "4c", 0.3545, 0.25, 0.5788], ["Zr", "4c", 0.4673, 0.25, 0.8891], ["Te", "4c", 0.1306, 0.25, 0.2808], ["Te", "4c", 0.2395, 0.25, 0.9636], ["Te", "4c", 0.4271, 0.25, 0.1617]], "relaxed_in": "r²SCAN", "starting_structure": "a calculated one from the Materials Project"}, "ground_state": {"method": "r²SCAN", "program": "dft", "energy_above_hull_meV_per_atom": 1, "magnetic_order": "none"}, "notes_on_the_results": {"notes": ["The zone's boundary is listed only where a wave doubles the cell. The softest mode there has 59% of its kinetic energy on Zr and 41% on Te, and moves the atoms mostly along c.", "The spectrum has no gap wider than 6 cm⁻¹."]}, "run_times": {"this_property": ["r²SCAN single point, 168 runs: from 53 s (36 atoms, 64 k-points) to 8.5 min (72 atoms, 64 k-points) on 16 vCPUs, summing to 9.1 h.", "phonopy, phonon spectrum and thermal properties from given force constants (36 atoms): 3 s on 4 vCPUs (AMD EPYC).", "phonopy, phonon density of states from given force constants (36 atoms): 2 s on 4 vCPUs (AMD EPYC).", "phonopy, phonon dispersion from given force constants (36 atoms): 2 s on 4 vCPUs (AMD EPYC).", "Together these used 146 vCPU-hours."]}}